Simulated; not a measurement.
{"formula": "Y2FePt4Ge3", "space_group": "P-4m2", "property": "relaxed structure and formation energy", "method": {"name": "r²SCAN", "program": "our DFT code", "known_error": "On magnetic metals in our tests, it missed measured formation enthalpies by 0.08 eV per atom and volumes by 2% on average. Its competing phases and elements may have used any of our builds. Put on one zero, their energies agreed within 0.13 meV per atom in nine of ten, but about one magnetic run in fifty ended in another state."}, "notes": ["A learned potential took the relaxation's first steps, and DFT finished it. No distortion of lower symmetry was looked for, except any that an order of spins or orbitals brings, so the crystal may be unstable against one.", "The values with spin–orbit coupling rest on a further run, with no atom moved and the spins started along c. All the others leave it out. In our tests on six compounds, our DFT code and VASP differed by 0.01 eV per atom on average in the coupling's effect on the formation energy.", "The hull is built from a list of measured and predicted phases of these elements, in the same method. Most of those were relaxed by a learned potential and then loosely by DFT, which in a few left the potential's cell as it was.", "In our tests the cohesive energies of 22 transition metals missed by 0.4 eV per atom on average, and a compound carries its elements' errors in proportion.", "The states at the Fermi level are averaged over about 0.1 eV.", "A label such as Pt1 counts that element's sites, in the structure's order.", "The formation energy is relative to hcp Y (ferromagnetic in r²SCAN, unlike the real metal; the moments lower that metal by about 40 meV per Y atom), ferromagnetic bcc Fe, fcc Pt and diamond Ge.", "Our list of phases has no other structure of this formula, so none was compared.", "r²SCAN puts the magnetic metals Cr, Fe and Co too low in energy beside many of their compounds, so one that has been made can seem unstable, most of all where that element is among its competing phases. In our tests, the formation energies of CoSb, Co₂P, Zr₂Co, HfCo₂, FeGe, FeSi and Cr₃Si lay about 0.1 to 0.2 eV per atom above measured ones, but those of Pt's alloys with Cr or Fe (CrPt₃, FePt, FePt₃ and Fe₃Pt) lay about as far below.", "r²SCAN can give a metal moments that are too large, or that the real one lacks, and can choose the wrong order."], "values": {"formation_energy_eV_per_atom": -0.895, "energy_above_hull_meV_per_atom": 26, "cohesive_energy_eV_per_atom": 5.62, "band_gap_eV": 0.0, "states_at_fermi_level_per_eV_per_atom": 0.4, "unenhanced_sommerfeld_coefficient_mJ_per_K2_per_mol_of_atoms": 0.94, "density_g_per_cm3": 11.28, "volume_Å3_per_atom": 18.13, "magnetic_order": "antiferromagnetic", "kind_of_order_is_decided_in_this_method": true, "net_moment_μB_per_formula_unit": 0.0, "formation_energy_with_spin_orbit_eV_per_atom": -0.88, "band_gap_with_spin_orbit_eV": 0.0, "states_at_fermi_level_with_spin_orbit_per_eV_per_atom": 0.42, "dimensions_of_bonding": 3, "is_polar": false, "nearest_neighbours_Å": {"Pt–Ge": 2.4, "Fe–Pt": 2.49, "Y–Pt": 3.19}, "neighbours": {"Y": "8 Pt (4 at 3.19 and 4 at 3.35 Å), 6 Ge (4 at 3.20 and 2 at 3.29 Å) and 2 Fe at 3.29 Å", "Fe": "4 Pt at 2.49 Å, 4 Ge at 2.96 Å and 4 Y at 3.29 Å [distorted cuboctahedron]", "Pt1 and Pt2": "4 Ge at 2.53 Å, 4 Pt at 2.96 Å and 4 Y at 3.35 Å", "Pt3": "3 Ge (1 at 2.40 and 2 at 2.49 Å), 2 Fe at 2.49 Å and 4 Y at 3.19 Å", "Ge1": "4 Pt at 2.49 Å, 4 Fe at 2.96 Å and 4 Y at 3.29 Å [distorted cuboctahedron]", "Ge2": "5 Pt (1 at 2.40 and 4 at 2.53 Å) and 4 Y at 3.20 Å"}, "lowest_mixture_of_other_formulas": [{"formula": "YPt2Ge2", "space_group": "P2_1/c", "share_of_atoms": 0.5, "formation_energy_eV_per_atom": -0.951, "structure_is_by_analogy": true}, {"formula": "YPt2Ge", "space_group": "Pnma", "share_of_atoms": 0.32, "formation_energy_eV_per_atom": -1.101, "structure_is_by_analogy": true}, {"formula": "Fe5Pt", "space_group": "Cmmm", "share_of_atoms": 0.12, "formation_energy_eV_per_atom": -0.16, "structure_is_from": "Alexandria"}, {"formula": "YPtGe", "space_group": "Pmmn", "share_of_atoms": 0.06, "formation_energy_eV_per_atom": -1.237, "structure_is_by_analogy": true}], "energy_above_that_mixture_meV_per_atom": 26}, "structure": {"cell": {"a": 4.191, "c": 10.318}, "sites": [["Y", "2g", 0, 0.5, 0.2462], ["Fe", "1a", 0, 0, 0], ["Pt", "1c", 0.5, 0.5, 0.5], ["Pt", "1d", 0, 0, 0.5], ["Pt", "2g", 0, 0.5, 0.8688], ["Ge", "1b", 0.5, 0.5, 0], ["Ge", "2g", 0, 0.5, 0.6366]], "relaxed_in": "r²SCAN", "before_relaxation": {"source": "a calculated one from the Alexandria database", "space_group": "P-4m2", "cell": {"a": 4.209, "c": 10.422}, "sites": [["Y", "2g", 0, 0.5, 0.2454], ["Fe", "1a", 0, 0, 0], ["Pt", "1c", 0.5, 0.5, 0.5], ["Pt", "1d", 0, 0, 0.5], ["Pt", "2g", 0, 0.5, 0.8686], ["Ge", "1b", 0.5, 0.5, 0], ["Ge", "2g", 0, 0.5, 0.6373]]}}, "run_times": {"relaxation_and_ground_state": ["The learned potential PET-OMat, first guess at the structure, which DFT may not use (10 atoms): 10 s on 4 vCPUs (AMD EPYC).", "Our DFT code, r²SCAN single point, 4 runs (10 atoms): from 14 s (256 k-points, light settings) to 25 s (392 k-points, spin-polarised, light settings) on 4 vCPUs (AMD EPYC), summing to 77 s.", "Our DFT code, r²SCAN single point, 9 runs (spin-polarised): from 15 s (10 atoms, 486 k-points) to 74 s (40 atoms, 98 k-points, light settings) on 16 vCPUs (AMD EPYC), summing to 4.8 min.", "Our DFT code, r²SCAN relaxation, 2 runs (spin-polarised): 22 s (10 atoms, 200 k-points, 5 steps) and 72 s (20 atoms, 288 k-points, 4 steps) on 16 vCPUs (AMD EPYC).", "Our DFT code, r²SCAN single point with band energies (20 atoms, 288 k-points, bands at 77 k-points, spin-polarised): 93 s on 16 vCPUs (AMD EPYC).", "Our DFT code, r²SCAN single point with density of states (20 atoms, 50 k-points, 400-point k-mesh for the density of states, spin-polarised): 37 s on 16 vCPUs (AMD EPYC).", "Our DFT code, r²SCAN+SOC single point with density of states (20 atoms, 50 k-points, 400-point k-mesh for the density of states): 80 s on 16 vCPUs (AMD EPYC).", "Together these used 2.7 vCPU-hours."]}}